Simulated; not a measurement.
{"formula": "Ba3YFe2O8", "space_group": "P-3m1", "property": "plasma frequency and Fermi velocity", "method": {"name": "r²SCAN+U (U = 2.5 eV on Fe)", "program": "The DFT code and BoltzTraP2 26.3.1", "known_error": "In our tests on 28 metals, its plasma frequencies missed the measured ones by 13% in the median and were mostly too high, most of all in the magnets Fe and FeSn, at 1.7 and 2.6 times the measured."}, "notes": ["BoltzTraP2 interpolated the bands from 290 irreducible k-points. The sums over the Fermi surface are at 300 K, without spin–orbit coupling. The plasma frequency is Drude's, unscreened. All electrons are taken to have one mean free path λ, which isn't calculated. Correlations that make electrons heavier are left out.", "These figures depend on the U, and this method can leave a real Mott insulator metallic.", "These are the figures of the magnetic order that is given, and can change much with that order.", "The remaining notes are on the crystal's structure and ground state.", "r²SCAN+U can choose the wrong magnetic order, or give one to a crystal that really has none."], "caution": "The crystal's structure or ground state is in some doubt; see the notes after the results.", "structure": {"cell": {"a": 5.952, "c": 7.536}, "sites": [["Ba", "1a", 0, 0, 0], ["Ba", "2d", "1/3", "2/3", 0.3442], ["Y", "1b", 0, 0, 0.5], ["Fe", "2d", "1/3", "2/3", 0.7875], ["O", "2d", "1/3", "2/3", 0.0231], ["O", "6i", 0.1698, 0.8302, 0.6824]], "relaxed_in": "r²SCAN+U (U = 2.5 eV on Fe)", "starting_structure": "a calculated one from the Alexandria database"}, "values": {"plasma_frequency_eV": 0.81, "rms_fermi_velocity_1e5_m_per_s": 0.72, "resistivity_times_mean_free_path_1e-16_ohm_m2": 57.8, "lowest_plasma_frequency_eV": 0.75, "highest_plasma_frequency_eV": 0.84, "resistivity_times_mean_free_path_along_best_axis_1e-16_ohm_m2": 55.4, "resistivity_times_mean_free_path_along_worst_axis_1e-16_ohm_m2": 63.1, "spin_polarisation_of_current_percent": 100}, "ground_state": {"method": "r²SCAN+U", "program": "dft", "energy_above_hull_meV_per_atom": 84, "magnetic_order": "ferromagnetic", "kind_of_order_is_decided_in_this_method": false}, "notes_on_the_results": {"notes": ["The plasma frequency is 0.84 eV in the ab plane and 0.75 along c, with a root mean square of 0.81.", "The resistivity times λ is 55.4 × 10⁻¹⁶ Ω m² in the ab plane and 63.1 along c, with a harmonic mean of 57.8.", "The mean plasma frequency is 0.81 eV for the majority spin and 0.00 eV for the minority spin, which add in squares. In these sums the two spins have 0.81 and 0.00 states per eV and atom. With one relaxation time, the current's spin polarisation is 100%, in favour of the majority spin.", "The remaining notes are on the crystal's structure and ground state.", "The magnetic order is undecided, since the lowest states are too close to rank with confidence.", "The gap depends on the order: in r²SCAN+U and on the same k-points, another state, with opposed spins and no net moment, has a gap of 0.26 eV.", "The Fe ions lie on a symmetry axis and, by a rough count from the net moment, may have their d level partly filled. Uniform strains that split it led to no clearly lower state, but no run started from a Jahn–Teller distortion that alternates from ion to ion. So r²SCAN+U could have missed a gap that needs such a distortion, or an order of the orbitals or charges.", "The ground state's Fermi level lies about 0.1 eV below a gap of about 2.6 eV, with 1 hole between them for every 14 atoms.", "The crystal comes out as a metal with its U, which suits insulators: a U favours moments, and an order of charges or orbitals that would open a gap can be missed."]}, "run_times": {"this_property": ["r²SCAN+U single point with band energies, 5 runs (14 atoms, 576 k-points, spin-polarised): from 25 s (bands at 101 k-points) to 66 s (bands at 320 k-points) on 16 vCPUs, summing to 3.6 min.", "BoltzTraP2, band interpolation and Boltzmann transport, 3 runs (14 atoms, 6 bands): from 4 s (50 irreducible k-points) to 5 s (290 irreducible k-points) on 4 vCPUs (AMD EPYC), summing to 13 s.", "Together these used 59 vCPU-minutes."]}}